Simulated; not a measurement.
{"formula": "Nb3InC", "space_group": "Cmcm", "property": "plasma frequency and Fermi velocity", "method": {"name": "r²SCAN", "program": "The DFT code and BoltzTraP2 26.3.1", "known_error": "In our tests on 28 metals, its plasma frequencies missed the measured ones by 13% in the median and were mostly too high, most of all in the magnets Fe and FeSn, at 1.7 and 2.6 times the measured."}, "notes": ["BoltzTraP2 interpolated the bands from 551 irreducible k-points. The sums over the Fermi surface are at 300 K, without spin–orbit coupling. The plasma frequency is Drude's, unscreened. All electrons are taken to have one mean free path λ, which isn't calculated. Correlations that make electrons heavier are left out."], "structure": {"cell": {"a": 3.215, "b": 11.51, "c": 8.847}, "sites": [["Nb", "4c", 0, 0.031, 0.25], ["Nb", "8f", 0, 0.3784, 0.0331], ["In", "4c", 0, 0.746, 0.25], ["C", "4a", 0, 0, 0]], "relaxed_in": "r²SCAN", "starting_structure": "a calculated one from the Alexandria database"}, "values": {"plasma_frequency_eV": 3.3, "rms_fermi_velocity_1e5_m_per_s": 3.61, "resistivity_times_mean_free_path_1e-16_ohm_m2": 17.8, "lowest_plasma_frequency_eV": 2.76, "highest_plasma_frequency_eV": 3.74, "resistivity_times_mean_free_path_along_best_axis_1e-16_ohm_m2": 14.1, "resistivity_times_mean_free_path_along_worst_axis_1e-16_ohm_m2": 27.1}, "ground_state": {"method": "r²SCAN", "program": "dft", "energy_above_hull_meV_per_atom": 57, "magnetic_order": "none"}, "notes_on_the_results": {"notes": ["The plasma frequency is 3.74 eV along a, 3.32 along c and 2.76 along b, with a root mean square of 3.30. On their own k-mesh, these sums have 0.52 states per eV and atom at the Fermi level.", "The resistivity times λ is 14.1 × 10⁻¹⁶ Ω m² along a, 16.6 along c and 27.1 along b, with a harmonic mean of 17.8."]}, "run_times": {"this_property": ["r²SCAN single point with band energies, 5 runs (10 atoms, 288 k-points): from 8 s (bands at 88 k-points) to 15 s (bands at 320 k-points) on 16 vCPUs (AMD EPYC), summing to 64 s.", "BoltzTraP2, band interpolation and Boltzmann transport, 3 runs (10 atoms, 8 bands): from 5 s (88 irreducible k-points) to 5 s (551 irreducible k-points) on 4 vCPUs (AMD EPYC), summing to 15 s.", "Together these used 18 vCPU-minutes."]}}